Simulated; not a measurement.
{"formula": "MnB2", "space_group": "P6/mmm", "property": "relaxed structure and ground state", "method": {"name": "SCAN", "program": "VASP 6.6.1", "in_general": "The crystal is relaxed with density functional theory in VASP, a plane-wave PAW code, using SCAN, a meta-GGA functional, with spin. DFT starts from a learned potential's guess (PET-MAD or PET-OMat) where that lies near the starting structure, and from the starting structure too where the guess goes far. A few collinear magnetic orders are tried wherever a moment survives, and the relaxation keeps the starting symmetry unless such an order lowers it. All this is at 0 K, for perfectly ordered crystals, without zero-point energy, spin–orbit coupling, a Hubbard U or long-range dispersion forces. VASP gives the energies, forces and stresses, and our own optimiser moves the atoms and the cell, with the stress corrected for the finite cutoff."}, "structure": {"cell": {"a": 3, "c": 3.009}, "sites": [["Mn", "1a", 0, 0, 0], ["B", "2d", "1/3", "2/3", 0.5]], "relaxed_in": "SCAN", "starting_structure": "a measured one from the Crystallography Open Database", "before_relaxation": {"space_group": "P6/mmm", "cell": {"a": 3.007, "c": 3.037}, "sites": [["Mn", "1a", 0, 0, 0], ["B", "2d", "1/3", "2/3", 0.5]]}}, "values": {"volume_Å3_per_atom": 7.82, "density_g_per_cm3": 5.42, "formation_energy_eV_per_atom": -0.313, "band_gap_eV": 0.0, "magnetic_order": "antiferromagnetic", "net_spin_moment_μB_per_formula_unit": 0.0, "largest_atomic_spin_moment_μB": 2.88}, "measured": ["Measured at an unlisted temperature: a = 3.007 Å and c = 3.037 Å (Acta Chemica Scandinavica, 1960; COD 9015638). The relaxed volume is 1.4% smaller."], "notes_on_the_results": {"notes": ["Relaxed MnB₂: space group P6/mmm, 3 atoms in the primitive cell, 7.82 Å³ per atom, 5.42 g/cm³", "Neighbours: Mn has 12 B at 2.29 Å and 8 Mn (6 at 3.00 and 2 at 3.01 Å). B has 3 B at 1.73 Å and 6 Mn at 2.29 Å.", "Formation energy: −0.313 eV per atom, from antiferromagnetic δ-Mn (space group Im-3m, not its usual form) and α-rhombohedral B (space group R-3m).", "Magnetism: antiferromagnetic, with no net moment. Spins are opposed in 1/4 of the Mn–Mn pairs at 3.00 Å and in all at 4.25 Å. The spins form alternating (001) layers, 3.0 Å apart. The moments within atomic spheres, whose radii are about 0.4 of each atom's shortest bond and so grow with it, are Mn ±2.88 μB.", "This is the lowest state found from 13 collinear starts. On the structure to which parallel spins first relaxed, rougher runs with fewer k-points give the states these energies in meV per Mn, by the share of Mn–Mn pairs that are opposed: this order (1/4 at 2.97 Å, all at 4.19 Å and none at 5.14 Å), −229; half at 2.97 Å, 2/3 at 4.19 Å and 2/3 at 5.14 Å, −86; parallel (2.1 μB on Mn), 0; 1/4 at 2.97 Å, 1/3 at 4.19 Å and 2/3 at 5.14 Å (2.1 μB on Mn), +85. With each relaxed and with the full k-points, this state lies 242 meV per Mn below parallel spins. The list leaves out further states, from +95 up.", "Band gap (SCAN): none, as the valence and conduction bands overlap, by at least 0.62 eV. The density of states at the Fermi level, averaged over about 0.1 eV, is 0.08 per eV per atom."]}, "run_times": {"this_calculation": ["VASP, SCAN single point, 20 runs: from 46 s (3 atoms, 11×11×11 k-mesh, light settings) to 12 min (12 atoms, 396 k-points, spin-polarised, light settings) on 4 vCPUs, summing to 81 min.", "The learned potential PET-OMat, finite-difference Hessian to precondition DFT's relaxation, 5 runs: from 7 s to 11 s (both of those: 3 atoms) on 4 vCPUs (Intel Xeon), summing to 40 s.", "VASP, SCAN relaxation (3 atoms, 10×10×10 k-mesh, spin-polarised, 4 steps): 5.2 min on 4 vCPUs (AMD EPYC).", "VASP, SCAN relaxation, 4 runs (spin-polarised): from 3.5 min (6 atoms, 500 k-points, 4 steps) to 7.7 min (3 atoms, 18×18×18 k-mesh, 6 steps) on 16 vCPUs, summing to 21 min.", "VASP, SCAN single point with band energies (6 atoms, 1,183 k-points, bands at 891 k-points, spin-polarised): 9.4 min on 16 vCPUs (Intel Xeon).", "Together these used 14 vCPU-hours."]}}